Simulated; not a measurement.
{"material": "amorphous La₀.₈Al₀.₂O₁.₅ on 4H-SiC", "family": "amorphous insulators on GaN and silicon carbide", "design": {"channel": "4H-SiC", "host": "La", "guest": "Al", "share": 0.2, "nitrogen": 0}, "what": "one cell of amorphous La₀.₈Al₀.₂O₁.₅", "formula": "Al8La32O60", "method": "Quenched from the melt with the learned potential PET-MAD, which also gave the vibrations, and relaxed with its cell in r²SCAN (our DFT code). The gap with vibrations is from one snapshot, so its difference from the gap at rest is noisy. A gap is at Γ. It passes over one filled level for every 20 anions, and up to as many empty ones that are spread over fewer than ten atoms. The optical permittivity is from r²SCAN in VASP.", "check_against_measurements": {"summary": "Barriers for holes were compared with 18 photoemission values from three groups, mostly of simple oxides on GaN. A change of insulator within one group's values was 0.63 eV off, against 1.03 eV for predicting no change, but among the metal oxides alone it was hardly better than predicting no change. Barriers for electrons failed the same check (1.6 eV off, no better than no change), and oxynitrides, the interface's own dipole and the other properties are unchecked.", "properties": {"barrier for holes": {"bar": "missed, with an error in a change of 0.63 eV, where 0.5 was allowed and predicting no change gives 1.03", "least_change_taken_as_resolved": "0.65 eV"}}, "failed": {"barrier for electrons": "an error in a change of 1.63 eV, against a bar of 0.50 and 1.60 for predicting no change"}}, "known_limit": "Against 12 measured cases on GaN and SiC, ten of this method's conduction edges were within about 0.8 eV, as often high as low. MgO's was about 3 eV too low, and that of an oxide of Al and Ti 1.5 eV too high. So a change in the barrier for electrons between insulators was no better than predicting none.", "caveats": ["By our own rule, a cell is partly crystallised if its cations' strongest Bragg peak is over half a perfect crystal's. Glassy ones have 0.15 to 0.4 of it, and some lie between.", "The hybrid's gaps of these glasses can miss those of real films by about 2 eV either way. Silica's is 9.9 eV against a measured 8.9 (Afanas'ev and Stesmans, 2000), and MgO's barriers on GaN are 2.3 eV for holes and 0.1 for electrons, against a measured 1.2 and 2.8 (Supardan and colleagues, 2019)."], "quench_ps": 13.8, "partly_crystallised": false, "density_g_cm3": 5.516, "optical_permittivity_zz": 3.853, "gap_ev": {"r2scan": 3.792, "hse06": 4.838, "dielectric_dependent_pbe0": 5.659, "dielectric_dependent_pbe0_with_vibrations": 5.498}, "cations": {"Al": {"anions_around": 4.0, "median_bond_angstrom": 1.768}, "La": {"anions_around": 6.281, "median_bond_angstrom": 2.464}}, "largest_force_left_ev_angstrom": 0.03, "structure_from_learned_potential": {"lattice_angstrom": [[11.791, 0.0, 0.0], [0.0, 11.791, 0.0], [0.0, 0.0, 11.791]], "sites_fractional": [["La", 0.4842, 0.2035, 0.6681], ["La", 0.376, 0.3601, 0.3975], ["O", 0.2984, 0.7547, 0.8478], ["Al", 0.0557, 0.55, 0.9372], ["Al", 0.6611, 0.829, 0.0583], ["O", 0.5365, 0.8809, 0.9909], ["La", 0.133, 0.856, 0.7054], ["Al", 0.2527, 0.623, 0.7956], ["O", 0.0828, 0.5093, 0.279], ["O", 0.4319, 0.5197, 0.0458], ["La", 0.5238, 0.1007, 0.336], ["O", 0.316, 0.9964, 0.9723], ["La", 0.4285, 0.9289, 0.798], ["La", 0.2003, 0.1347, 0.873], ["O", 0.2117, 0.3046, 0.2754], ["O", 0.3521, 0.5398, 0.7215], ["O", 0.3099, 0.2727, 0.0212], ["La", 0.5086, 0.5887, 0.2343], ["O", 0.0561, 0.4569, 0.0566], ["O", 0.3248, 0.8382, 0.5964], ["La", 0.286, 0.0199, 0.5139], ["La", 0.417, 0.8807, 0.1867], ["La", 0.7194, 0.1105, 0.9167], ["O", 0.1482, 0.6464, 0.6903], ["O", 0.2144, 0.4634, 0.4834], ["O", 0.3842, 0.0842, 0.2037], ["O", 0.7241, 0.4602, 0.5081], ["O", 0.5127, 0.3945, 0.2598], ["La", 0.9626, 0.2905, 0.9908], ["O", 0.3199, 0.5406, 0.2932], ["La", 0.4915, 0.6839, 0.9302], ["O", 0.1255, 0.0564, 0.3647], ["Al", 0.0232, 0.0706, 0.4895], ["O", 0.5694, 0.5182, 0.8345], ["Al", 0.6516, 0.3329, 0.5097], ["La", 0.4317, 0.3948, 0.8982], ["La", 0.9239, 0.5593, 0.1752], ["La", 0.04, 0.3336, 0.3964], ["O", 0.515, 0.3791, 0.5561], ["La", 0.8848, 0.8172, 0.9101], ["O", 0.5088, 0.6616, 0.4586], ["O", 0.793, 0.9657, 0.7986], ["La", 0.1785, 0.3949, 0.6847], ["La", 0.085, 0.852, 0.3419], ["La", 0.8183, 0.0377, 0.2087], ["La", 0.7548, 0.4767, 0.8854], ["O", 0.0681, 0.9062, 0.8853], ["O", 0.8244, 0.1859, 0.0842], ["O", 0.6611, 0.242, 0.3916], ["O", 0.9335, 0.7999, 0.7081], ["O", 0.818, 0.271, 0.8501], ["O", 0.6966, 0.2405, 0.6209], ["O", 0.908, 0.1147, 0.3945], ["O", 0.0798, 0.1435, 0.0367], ["O", 0.9929, 0.4109, 0.5852], ["O", 0.507, 0.0194, 0.6139], ["O", 0.9568, 0.5093, 0.8358], ["La", 0.9329, 0.6001, 0.6338], ["Al", 0.7927, 0.5122, 0.3903], ["O", 0.2028, 0.9007, 0.1941], ["O", 0.7063, 0.7081, 0.9795], ["La", 0.3238, 0.6583, 0.5476], ["O", 0.7636, 0.5799, 0.7155], ["O", 0.5275, 0.1043, 0.8423], ["O", 0.4253, 0.9287, 0.3888], ["O", 0.3193, 0.2794, 0.7597], ["La", 0.6867, 0.3226, 0.1753], ["La", 0.543, 0.8487, 0.5363], ["O", 0.6195, 0.1243, 0.1623], ["O", 0.0813, 0.1982, 0.5475], ["O", 0.8183, 0.4389, 0.0692], ["O", 0.8699, 0.4093, 0.3135], ["O", 0.5234, 0.7535, 0.716], ["O", 0.2647, 0.0226, 0.7203], ["O", 0.9139, 0.0458, 0.6136], ["O", 0.1777, 0.6945, 0.417], ["O", 0.1995, 0.5294, 0.8975], ["O", 0.61, 0.7871, 0.1948], ["La", 0.7512, 0.7752, 0.3526], ["La", 0.1938, 0.1171, 0.1908], ["O", 0.7714, 0.9314, 0.0439], ["O", 0.902, 0.8474, 0.2625], ["O", 0.3634, 0.7309, 0.0916], ["O", 0.7526, 0.8779, 0.5585], ["La", 0.9165, 0.2528, 0.6795], ["O", 0.0666, 0.2708, 0.8032], ["La", 0.4637, 0.1398, 0.0326], ["La", 0.7477, 0.0806, 0.5048], ["La", 0.5869, 0.5676, 0.6423], ["Al", 0.8486, 0.9162, 0.6682], ["O", 0.3925, 0.1826, 0.4782], ["O", 0.6841, 0.9745, 0.351], ["O", 0.59, 0.302, 0.9887], ["O", 0.0857, 0.9327, 0.5286], ["Al", 0.1893, 0.558, 0.3643], ["O", 0.8735, 0.6314, 0.435], ["O", 0.7126, 0.5778, 0.2806], ["La", 0.1921, 0.8209, 0.0137], ["La", 0.2457, 0.4391, 0.1249], ["O", 0.0229, 0.6816, 0.0034]]}, "structure_after_r2scan": {"lattice_angstrom": [[12.139, 0.26, 0.054], [0.26, 11.655, 0.012], [0.054, 0.012, 11.966]], "sites_fractional": [["La", 0.495, 0.2037, 0.6606], ["La", 0.3996, 0.3634, 0.3833], ["O", 0.2653, 0.7694, 0.8503], ["Al", 0.0453, 0.5737, 0.9473], ["Al", 0.6243, 0.7833, 0.0619], ["O", 0.5275, 0.854, 0.9717], ["La", 0.0846, 0.9067, 0.6933], ["Al", 0.2088, 0.6602, 0.7756], ["O", 0.1126, 0.5547, 0.2791], ["O", 0.4146, 0.5062, 0.0293], ["La", 0.5382, 0.0735, 0.3261], ["O", 0.3032, 0.0011, 0.9576], ["La", 0.3752, 0.9187, 0.7825], ["La", 0.2153, 0.169, 0.8762], ["O", 0.241, 0.331, 0.2628], ["O", 0.3176, 0.5793, 0.7102], ["O", 0.3207, 0.2634, 0.0297], ["La", 0.5324, 0.5556, 0.18], ["O", 0.0612, 0.4626, 0.0482], ["O", 0.2868, 0.8509, 0.6167], ["La", 0.2929, 0.0273, 0.5133], ["La", 0.3666, 0.8196, 0.2493], ["La", 0.7217, 0.1496, 0.9138], ["O", 0.1082, 0.6942, 0.6773], ["O", 0.248, 0.4884, 0.4725], ["O", 0.3965, 0.0282, 0.2024], ["O", 0.7499, 0.4199, 0.508], ["O", 0.5338, 0.3704, 0.248], ["La", 0.9658, 0.2942, 0.9939], ["O", 0.3555, 0.5538, 0.2755], ["La", 0.4506, 0.6627, 0.9042], ["O", 0.161, 0.1511, 0.3763], ["Al", 0.0431, 0.0851, 0.4203], ["O", 0.5518, 0.4949, 0.8174], ["Al", 0.665, 0.3061, 0.4981], ["La", 0.4626, 0.3457, 0.921], ["La", 0.9353, 0.5694, 0.1842], ["La", 0.0795, 0.3622, 0.4036], ["O", 0.5344, 0.3716, 0.5374], ["La", 0.8899, 0.8034, 0.9192], ["O", 0.5555, 0.68, 0.4837], ["O", 0.776, 0.9695, 0.8461], ["La", 0.1968, 0.4209, 0.6945], ["La", 0.0598, 0.829, 0.3371], ["La", 0.8082, 0.9917, 0.1838], ["La", 0.7371, 0.4873, 0.9068], ["O", 0.0419, 0.905, 0.8882], ["O", 0.8347, 0.1655, 0.0787], ["O", 0.6843, 0.2158, 0.3801], ["O", 0.9, 0.8126, 0.717], ["O", 0.8276, 0.2948, 0.8469], ["O", 0.6947, 0.208, 0.6085], ["O", 0.9474, 0.0204, 0.3306], ["O", 0.1029, 0.165, 0.0437], ["O", 0.0285, 0.4218, 0.5932], ["O", 0.4616, 0.0165, 0.6392], ["O", 0.9212, 0.5904, 0.8745], ["La", 0.9245, 0.6165, 0.6528], ["Al", 0.8086, 0.5006, 0.404], ["O", 0.1799, 0.9091, 0.2143], ["O", 0.6269, 0.6392, 0.0117], ["La", 0.352, 0.6873, 0.5528], ["O", 0.7616, 0.5517, 0.7188], ["O", 0.53, 0.1511, 0.861], ["O", 0.4389, 0.918, 0.4178], ["O", 0.3369, 0.2948, 0.756], ["La", 0.7149, 0.3066, 0.183], ["La", 0.5663, 0.863, 0.5668], ["O", 0.6301, 0.0911, 0.1475], ["O", 0.9672, 0.1991, 0.4853], ["O", 0.8335, 0.4326, 0.0824], ["O", 0.9166, 0.4274, 0.3302], ["O", 0.4935, 0.7509, 0.7117], ["O", 0.2257, 0.0498, 0.7144], ["O", 0.9132, 0.053, 0.6664], ["O", 0.2365, 0.7273, 0.3884], ["O", 0.1607, 0.5495, 0.8612], ["O", 0.5714, 0.7644, 0.2021], ["La", 0.7197, 0.7446, 0.3458], ["La", 0.2251, 0.1376, 0.1842], ["O", 0.7533, 0.8446, 0.068], ["O", 0.8953, 0.77, 0.2602], ["O", 0.3364, 0.737, 0.0831], ["O", 0.7342, 0.9326, 0.5985], ["La", 0.9235, 0.2679, 0.6749], ["O", 0.0712, 0.2908, 0.802], ["La", 0.4799, 0.0399, 0.0278], ["La", 0.8023, 0.0748, 0.4835], ["La", 0.604, 0.5444, 0.6317], ["Al", 0.8236, 0.9458, 0.7107], ["O", 0.4155, 0.1782, 0.4622], ["O", 0.7019, 0.9558, 0.3535], ["O", 0.6368, 0.3304, 0.0045], ["O", 0.0939, 0.9606, 0.492], ["Al", 0.2315, 0.5813, 0.353], ["O", 0.8409, 0.6311, 0.4699], ["O", 0.7257, 0.5494, 0.2871], ["La", 0.1795, 0.8456, 0.019], ["La", 0.2481, 0.4556, 0.1159], ["O", 0.0382, 0.6977, 0.0334]]}, "run_times": ["r²SCAN and HSE06 on the channel's crystal in our DFT code (8 atoms): 8 s on 16 vCPUs (Intel Xeon).", "melt, quench and vibrations of the glass with PET-MAD, 6 runs (100 atoms): 1,351 to 2,062 s each on 4 vCPUs (AMD EPYC).", "r²SCAN relaxation of the glass in our DFT code, 6 runs (100 atoms): 191 to 629 s each on 16 vCPUs (AMD EPYC, Intel Xeon).", "levels of the glass in our DFT code, once with HSE06 and twice with dielectric-dependent PBE0, 6 runs (100 atoms): 270 to 634 s each on 16 vCPUs (AMD EPYC, Intel Xeon).", "melt and quench of the insulator on the channel with PET-MAD, 10 runs (270 atoms): 834 to 1,866 s each on 16 vCPUs (AMD EPYC, Intel Xeon).", "r²SCAN relaxation of the stack in our DFT code, 10 runs (366 atoms): 255 to 472 s each on 16 vCPUs (AMD EPYC, Intel Xeon)."]}